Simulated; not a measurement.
{"formula": "Ca4NBr5", "space_group": "C2/m", "property": "effective masses", "method": {"name": "r²SCAN+rVV10 without spin–orbit coupling or phonons, as the bare bands' conductivity masses, averaged over each edge's carriers at 300 K", "program": "The DFT code and BoltzTraP2 26.3.1", "known_error": "We have no test on bands as narrow as its holes', whose masses depend strongly on the functional, and whose real carriers often hop as small polarons, while in our tests the electrons' masses of 12 semiconductors were 8% off HSE06's."}, "notes": ["A carrier's mass is the harmonic mean over directions.", "The distance to the next band is the least at one k-point, among the states within 0.1 eV of the edge.", "Values are capped at 50 mₑ. A heavier mass is only rough, and the interpolation's noise can make it far too light.", "Coordinates of k are in the reciprocal axes of the conventional cell.", "The remaining notes are on the crystal's structure and ground state.", "The gap of a halide in r²SCAN+rVV10 is typically 25 to 35% too narrow, by our tests."], "structure": {"cell": {"a": 17.414, "b": 3.935, "c": 7.899, "beta": 103.95}, "sites": [["Ca", "4i", 0.1446, 0, 0.0797], ["Ca", "4i", 0.5005, 0, 0.2141], ["N", "2a", 0, 0, 0], ["Br", "2c", 0, 0, 0.5], ["Br", "4i", 0.3299, 0, 0.1686], ["Br", "4i", 0.3321, 0, 0.6571]], "relaxed_in": "r²SCAN+rVV10", "starting_structure": "a calculated one from the Alexandria database"}, "values": {"electron_mass_mₑ": 0.93, "electron_masses_by_direction_mₑ": {"along b": 0.77, "at 13° from a": 0.95, "at 13° from the normal to the ab plane": 1.1}, "electron_density_of_states_mass_mₑ": 1.8, "effective_density_of_conduction_states_at_300_K_per_cm3": 6.1e+19, "conduction_bottom_at": "zone-boundary point k = (0.5, 0.5, 0)", "distance_to_the_next_conduction_band_eV": 0.32, "hole_mass_mₑ": 4.9, "hole_masses_by_direction_mₑ": {"along b": 2.3, "along c": 5.8, "normal to the bc plane": "over 50"}, "hole_density_of_states_mass_mₑ": 7.6, "effective_density_of_valence_states_at_300_K_per_cm3": 5.3e+20, "valence_top_at": "Γ", "distance_to_the_next_valence_band_eV": 0.02}, "ground_state": {"method": "r²SCAN+rVV10", "program": "dft", "energy_above_hull_meV_per_atom": 37, "magnetic_order": "none"}, "notes_on_the_results": {"notes": ["Holes, whose edge lies at Γ: 2.31 mₑ along b, 5.82 along c and 280 normal to the bc plane, with a harmonic mean of 4.93. Their density-of-states mass, with all bands and valleys, is 7.65 mₑ. At the edge's own wavevector, the next band lies 0.06 eV lower. Among the states within 0.1 eV of the edge, that vertical distance falls to about 0.02 eV."]}, "run_times": {"this_property": ["r²SCAN+rVV10 single point with band energies, 5 runs (10 atoms, 36 k-points): from 10 s (bands at 69 k-points) to 16 s (bands at 320 k-points) on 16 vCPUs (Intel Xeon), summing to 63 s.", "BoltzTraP2, band interpolation and Boltzmann transport (10 atoms, 5 bands, 590 irreducible k-points): 5 s on 4 vCPUs (Intel Xeon).", "Together these used 17 vCPU-minutes."]}}